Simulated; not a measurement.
{"material": "amorphous SiO₂/largely crystalline HfO₂ with an oxide layer of Gd, at 3.6×10¹⁴ cations/cm²", "family": "thinner and thicker dipole layers between amorphous silica and largely crystalline hafnia", "design": {"dopant": "Gd", "codopant": null, "share": 50, "cations": 4}, "added_cations_1e14_per_cm2": {"Gd": 3.63}, "method": "Learned potentials made this structure. NEP89 quenched the two films, and PET-MAD relaxed them, and then, with every mass set to 25 u, melted the middle of the stack at 5000 K, held it at 3200 K for 4.5 ps, cooled it to 1400 K in 9 ps and then to 100 K, and relaxed it. r²SCAN in VASP at 420 eV (PAW, Γ point, dipole correction) then relaxed it for up to 12 steps, towards 0.12 eV/Å. Atoms tagged 0 stayed where the potentials put them, and those tagged 2 moved as one body. A threshold shift is the vacuum step of a blank, which is the same stack with a layer of HfO₂, less this stack's. The learned potential is poor for open 4f shells, so it melted Y in place of Gd, and only the DFT relaxation tells the two apart. There Gd is trivalent, with its 4f electrons held in the core, so their levels are left out of the gap. Our DFT code has no PAW file of Eu, Gd or Yb with 4f in the core, so VASP calculated these cells. The undoped ones are our DFT code's. The blank's layer has as many cations as this one. What HSE06 adds to the blank is taken from a blank with eight. No cell was tested for whether bonds still join the silica to the hafnia.", "check_against_measurements": "At this dose the method failed its check. With La, Al and Y, mean shifts from the blank were 0.165 V off, where predicting no shift gives 0.166, though the three came out in the measured order. From the stack with no layer, which wasn't the check's zero, they were 0.05 V off. The measured values were interpolated or scaled from other doses, and the other elements and quantities are unchecked at this one. Measured with Gd alone, in other stacks: about −0.35 V from a cap of unknown dose, though +0.11 V without the gate's silicon overlayer (Caraveo-Frescas et al., Applied Physics Letters, 2012).", "limits": "There is no silicon channel, gate metal or fixed charge, and the layer was put at the interface by hand. The potentials have no explicit long-range electrostatics. PET-MAD's energies favour large dipoles more than r²SCAN's do, so it probably exaggerates differences between layers. The slab's free faces can set its gap. The melt's height is fixed by an assumed volume for each oxide, which the added thickness mostly repeats.", "note": "This is one small glass. Its step scatters from glass to glass by 0.6 to 1.2 V, depending on the layer, so only the mean of many is a prediction. A state's shares are of its weight inside VASP's PAW spheres, and another division would give other shares.", "zero_of_the_shifts": "The blank only adds HfO₂ to HfO₂, which should shift nothing, yet its vacuum step lies 0.21 ± 0.05 V from that of the stack with no layer, for an unknown cause. So the zero of these shifts is unsure by about that much, and those from the blank were mostly more negative than the measured ones.", "threshold_shift_of_all_cells_V": {"mean": -0.266, "standard_error": 0.08, "cells": 127, "mean_from_the_stack_with_no_layer": -0.051}, "r2SCAN": {"vacuum_step_hafnia_less_silica_eV": -1.023, "slab_gap_eV": 4.103, "highest_filled_state_shares": {"O": 0.93, "Si": 0.0, "Hf": 0.03, "Gd": 0.03}, "lowest_empty_state_shares": {"O": 0.14, "Si": 0.0, "Hf": 0.86, "Gd": 0.0}, "threshold_shift_V": 0.338, "largest_force_left_eV_per_angstrom": 0.775, "dopants": {"Gd": {"effective_coordination_number": 5.33, "oxygen_bond_angstrom": 2.279, "share_of_its_oxygens_on_Si": 0.47, "share_of_its_oxygens_on_Hf": 0.68}}, "Si_O_Si_bridges": 43, "oxygens_on_one_Si": 10, "O_O_bonds": 0}, "structure_from_the_learned_potentials": {"cell_angstrom": [10.5, 10.5, 28.0], "elements": "O O O Si O Si Si Si O O O O O O Si O Si Si O O O O O O Si O Si O O Si Si Si O Si O O O Si Si O O O O O O O O Si O O O Si O Si O O O O O O Si O Si O Si O Si O Si O Si O O O O O O O Hf O O O O O O Hf Hf Hf O Hf O Hf O O Hf O O O O O O O O O O Hf O O Hf O O O O Hf O Hf Hf O O O O Hf O Hf O O Hf O O O Hf Hf O O Hf Hf Hf Hf O Hf Hf O O Hf Gd Gd O Gd O O O Gd O O", "tags": "1010001111111110011110001100010101011111001110111010111000000010011100001121121121221222111112221212112112221122111122222121122111112122222122211111111111", "positions_angstrom": [[6.04, 0.427, 12.261], [4.009, 0.845, 5.783], [1.011, 1.02, 12.195], [4.506, 9.771, 5.898], [3.148, 3.468, 6.251], [2.521, 4.906, 6.847], [3.062, 5.035, 9.816], [9.094, 2.971, 9.329], [3.259, 2.515, 17.145], [9.631, 5.85, 11.026], [9.658, 2.7, 12.983], [9.884, 8.683, 12.63], [1.636, 5.384, 10.431], [4.711, 8.647, 11.882], [6.565, 4.349, 13.494], [4.399, 2.02, 8.143], [7.486, 9.611, 6.09], [4.78, 3.022, 9.382], [5.504, 2.198, 10.531], [5.622, 4.436, 9.011], [7.36, 8.837, 11.968], [7.993, 0.663, 5.948], [10.472, 0.589, 6.333], [8.596, 8.468, 5.675], [5.964, 9.532, 11.475], [7.018, 6.056, 10.502], [9.773, 7.464, 6.231], [3.448, 8.718, 5.187], [9.188, 4.302, 8.361], [5.283, 1.833, 12.118], [3.411, 1.947, 6.846], [8.177, 5.102, 11.126], [0.634, 7.739, 5.342], [10.133, 1.652, 11.783], [2.069, 1.305, 7.504], [3.838, 1.72, 12.747], [1.206, 6.809, 12.583], [8.837, 9.377, 11.607], [0.618, 6.48, 11.052], [8.061, 3.638, 10.413], [2.666, 6.396, 6.139], [0.243, 10.16, 8.728], [9.014, 8.834, 10.075], [3.371, 3.489, 10.083], [10.246, 2.441, 10.332], [9.349, 5.873, 6.158], [5.921, 9.785, 9.851], [0.627, 8.171, 13.544], [0.82, 7.794, 10.118], [8.902, 1.745, 8.227], [6.931, 4.402, 15.065], [9.834, 4.478, 6.872], [4.225, 5.996, 10.516], [10.38, 2.81, 14.447], [8.983, 0.487, 11.621], [1.863, 9.152, 7.027], [10.144, 7.732, 7.808], [6.03, 9.548, 5.317], [9.42, 3.087, 6.067], [0.948, 4.583, 7.021], [9.185, 1.55, 6.626], [3.348, 5.159, 8.204], [5.668, 5.99, 9.634], [7.209, 9.273, 7.652], [2.166, 7.961, 5.913], [8.474, 9.957, 17.406], [10.308, 8.645, 9.154], [7.846, 4.953, 12.691], [1.078, 0.036, 7.389], [4.611, 9.432, 7.496], [5.838, 8.989, 8.45], [5.655, 7.423, 8.839], [6.134, 2.944, 12.933], [3.465, 10.408, 15.86], [1.651, 4.296, 22.76], [6.046, 0.821, 19.065], [5.402, 5.921, 17.068], [4.09, 0.787, 22.81], [10.001, 0.792, 17.098], [10.243, 1.315, 15.16], [1.686, 2.55, 20.804], [1.452, 3.229, 14.338], [1.65, 0.796, 22.757], [6.902, 7.791, 22.761], [0.632, 2.568, 17.259], [5.527, 4.29, 21.287], [0.279, 4.293, 21.285], [8.195, 6.04, 22.385], [8.139, 4.548, 18.532], [7.002, 2.73, 18.692], [5.318, 7.918, 14.838], [6.957, 6.246, 18.599], [5.429, 5.56, 13.498], [4.092, 4.289, 22.811], [5.527, 0.789, 21.288], [9.34, 0.792, 22.813], [5.445, 9.494, 17.229], [1.688, 9.541, 20.803], [2.896, 7.039, 14.948], [9.343, 4.291, 22.811], [0.685, 9.626, 17.048], [8.236, 7.776, 18.863], [9.658, 2.544, 20.995], [5.71, 2.597, 17.178], [7.841, 6.737, 16.61], [8.194, 9.539, 22.386], [9.664, 9.544, 20.997], [4.41, 2.539, 20.998], [6.921, 9.374, 18.642], [3.126, 0.574, 18.759], [6.937, 6.042, 20.802], [9.662, 6.042, 20.992], [0.623, 7.759, 19.129], [1.762, 5.96, 18.59], [2.695, 5.264, 16.89], [9.752, 4.052, 17.44], [8.192, 2.541, 22.388], [4.412, 9.538, 20.995], [6.938, 9.536, 20.804], [6.902, 4.293, 22.758], [1.652, 7.79, 22.754], [4.534, 0.859, 17.345], [1.688, 6.038, 20.799], [6.37, 6.303, 15.399], [0.505, 4.276, 19.138], [4.412, 6.039, 20.995], [0.276, 0.795, 21.288], [5.715, 7.767, 19.207], [2.909, 7.931, 17.891], [5.711, 4.339, 19.154], [1.79, 9.448, 18.702], [1.946, 2.452, 18.727], [9.344, 7.789, 22.807], [0.522, 0.772, 19.108], [0.279, 7.79, 21.283], [5.53, 7.788, 21.288], [2.943, 6.038, 22.383], [2.942, 2.541, 22.386], [4.092, 7.788, 22.811], [4.297, 4.213, 17.573], [2.943, 9.538, 22.385], [6.936, 2.54, 20.805], [6.899, 0.79, 22.758], [3.833, 8.442, 16.091], [3.951, 7.13, 13.003], [9.67, 7.917, 17.084], [1.848, 9.183, 13.694], [1.317, 5.497, 15.165], [9.802, 4.043, 15.393], [8.642, 2.219, 17.711], [0.065, 7.444, 14.893], [2.268, 0.915, 13.849], [3.043, 4.256, 19.126], [0.226, 5.901, 17.188]]}, "structure_after_r2SCAN": {"cell_angstrom": [10.5, 10.5, 28.0], "elements": "O O O Si O Si Si Si O O O O O O Si O Si Si O O O O O O Si O Si O O Si Si Si O Si O O O Si Si O O O O O O O O Si O O O Si O Si O O O O O O Si O Si O Si O Si O Si O Si O O O O O O O Hf O O O O O O Hf Hf Hf O Hf O Hf O O Hf O O O O O O O O O O Hf O O Hf O O O O Hf O Hf Hf O O O O Hf O Hf O O Hf O O O Hf Hf O O Hf Hf Hf Hf O Hf Hf O O Hf Gd Gd O Gd O O O Gd O O", "tags": "1010001111111110011110001100010101011111001110111010111000000010011100001121121121221222111112221212112112221122111122222121122111112122222122211111111111", "positions_angstrom": [[5.939, 0.406, 12.272], [4.009, 0.845, 5.783], [0.937, 0.813, 12.121], [4.506, 9.771, 5.898], [3.148, 3.468, 6.251], [2.521, 4.906, 6.847], [3.099, 5.015, 9.806], [9.122, 2.966, 9.316], [3.038, 2.417, 17.009], [9.673, 5.868, 10.915], [9.64, 2.627, 12.82], [9.976, 8.848, 12.602], [1.689, 5.398, 10.427], [4.678, 8.619, 11.825], [6.709, 4.353, 13.445], [4.399, 2.02, 8.143], [7.486, 9.611, 6.09], [4.814, 3.009, 9.373], [5.574, 2.195, 10.502], [5.646, 4.425, 8.982], [7.359, 8.856, 11.979], [7.993, 0.663, 5.948], [10.472, 0.589, 6.333], [8.596, 8.468, 5.675], [5.939, 9.513, 11.474], [7.052, 6.031, 10.486], [9.773, 7.464, 6.231], [3.448, 8.718, 5.187], [9.188, 4.302, 8.361], [5.369, 1.895, 12.106], [3.411, 1.947, 6.846], [8.239, 5.1, 11.098], [0.634, 7.739, 5.342], [10.135, 1.582, 11.646], [2.069, 1.305, 7.504], [3.923, 1.974, 12.742], [1.178, 6.873, 12.491], [8.829, 9.385, 11.572], [0.646, 6.509, 10.969], [8.109, 3.621, 10.42], [2.666, 6.396, 6.139], [0.243, 10.16, 8.728], [9.024, 8.745, 10.081], [3.418, 3.481, 10.096], [10.335, 2.435, 10.244], [9.349, 5.873, 6.158], [5.928, 9.782, 9.851], [0.631, 8.167, 13.531], [0.894, 7.814, 10.039], [8.902, 1.745, 8.227], [6.879, 4.453, 15.043], [9.834, 4.478, 6.872], [4.272, 5.973, 10.49], [10.215, 2.641, 14.344], [8.913, 0.496, 11.433], [1.863, 9.152, 7.027], [10.144, 7.732, 7.808], [6.03, 9.548, 5.317], [9.42, 3.087, 6.067], [0.948, 4.583, 7.021], [9.185, 1.55, 6.626], [3.348, 5.159, 8.204], [5.715, 5.978, 9.604], [7.209, 9.273, 7.652], [2.166, 7.961, 5.913], [8.225, 9.843, 17.271], [10.31, 8.645, 9.138], [8.006, 4.989, 12.687], [1.078, 0.036, 7.389], [4.611, 9.432, 7.496], [5.838, 8.989, 8.45], [5.655, 7.423, 8.839], [6.356, 2.927, 12.869], [3.378, 10.532, 15.552], [1.414, 4.151, 22.57], [5.822, 0.688, 18.879], [5.163, 5.743, 16.944], [3.852, 0.642, 22.619], [9.739, 0.669, 16.956], [9.925, 1.18, 15.033], [1.449, 2.404, 20.613], [1.314, 3.018, 14.29], [1.412, 0.651, 22.566], [6.665, 7.646, 22.57], [0.402, 2.429, 17.096], [5.29, 4.145, 21.096], [0.042, 4.148, 21.094], [7.958, 5.894, 22.194], [7.858, 4.443, 18.277], [6.766, 2.615, 18.519], [5.063, 7.888, 14.629], [6.703, 6.137, 18.444], [5.519, 5.51, 13.289], [3.855, 4.144, 22.62], [5.29, 0.643, 21.097], [9.103, 0.647, 22.622], [5.162, 9.39, 17.022], [1.451, 9.396, 20.612], [2.82, 6.724, 14.701], [9.106, 4.146, 22.62], [0.454, 9.554, 16.873], [7.984, 7.643, 18.732], [9.422, 2.399, 20.804], [5.494, 2.501, 17.01], [7.48, 6.836, 16.471], [7.956, 9.394, 22.195], [9.426, 9.399, 20.806], [4.173, 2.394, 20.806], [6.639, 9.24, 18.429], [2.883, 0.447, 18.543], [6.7, 5.897, 20.611], [9.424, 5.896, 20.801], [0.452, 7.608, 18.931], [1.458, 5.759, 18.443], [2.441, 5.157, 16.795], [9.498, 3.9, 17.261], [7.955, 2.396, 22.197], [4.175, 9.393, 20.804], [6.701, 9.39, 20.613], [6.665, 4.148, 22.567], [1.414, 7.645, 22.564], [4.34, 0.764, 17.163], [1.451, 5.893, 20.608], [6.056, 6.274, 15.304], [0.233, 4.131, 18.964], [4.175, 5.894, 20.804], [0.039, 0.65, 21.096], [5.45, 7.634, 19.026], [2.661, 8.002, 17.457], [5.463, 4.19, 19.009], [1.579, 9.333, 18.501], [1.714, 2.288, 18.551], [9.106, 7.644, 22.616], [0.285, 0.632, 18.94], [0.042, 7.645, 21.092], [5.293, 7.643, 21.097], [2.706, 5.893, 22.192], [2.705, 2.396, 22.195], [3.855, 7.643, 22.62], [4.046, 4.088, 17.468], [2.706, 9.392, 22.194], [6.698, 2.394, 20.614], [6.662, 0.645, 22.567], [3.42, 8.493, 15.646], [3.887, 6.931, 12.752], [9.439, 7.83, 16.922], [1.971, 9.039, 13.891], [1.131, 5.365, 15.019], [9.617, 3.89, 15.23], [8.424, 2.098, 17.606], [-0.034, 7.364, 14.779], [2.324, 0.992, 13.72], [2.776, 4.109, 18.998], [-0.048, 5.741, 17.028]]}, "run_times": ["melt and quench of 2 cells with the learned potential PET-MAD, 64 runs (154 atoms): 1,945 to 4,539 s each on 4 vCPUs (AMD EPYC, Intel Xeon).", "r²SCAN relaxation in VASP, 128 runs (154 atoms): 628 to 22,147 s each on 16 vCPUs (AMD EPYC, Intel Xeon).", "HSE06 single point in VASP, 4 runs (154 atoms): 990 to 1,889 s each on 16 vCPUs (AMD EPYC)."]}